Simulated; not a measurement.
{"series": "Responses to fields and strains: ZrO2 with n Al on cation sites, n Gd on cation sites and n anion vacancies, in a cell of 32 formula units, stress-free", "what_changes": "the number n", "about": "These values are gathered from the members' own records, and the series may have further members that aren't given here. A pair of members is compared in the methods that have both. The methods disagree on it if two put it in opposite orders, each by more than any stated margin, and it's otherwise too close to tell if one is within that margin. Signs are counted likewise. A percentage is null where the mean size is within the margin. Agreement between methods doesn't show that they're right.", "quantities": [{"quantity": "the polar phase's mean static permittivity", "methods_and_checks": ["DFT, for one domain at 0 K, from structures that the learned potential PET-MAD proposed. Each functional has its own relaxations. Against measurements, the static permittivity of stress-free cells in r²SCAN+rVV10 had errors of −31 to +145% (8 values) in HfO2 and its alloys and −11 to +27% (6 values) in ZrO2 and its alloys."], "members": [{"member": "n = 0 (Zr32O64)", "r²SCAN+rVV10": 25.0, "r²SCAN": 25.8, "PBEsol": 26.4, "LDA": 24.5, "HSE06": 24.8}, {"member": "n = 1 (Zr30AlGdO63)", "r²SCAN+rVV10": 25.5, "r²SCAN": 26.3, "PBEsol": 26.8, "LDA": 25.1, "HSE06": 25.4}, {"member": "n = 2 (Zr28Al2Gd2O62)", "note": "Its own record lists a doubt. Of two searches for the stress-free polar phase, before any neutral vacancy was added, the less distorted cell was kept, which lay 14% of the way to another phase or variant. The other, at 27%, was 7 meV per formula unit lower in r²SCAN+rVV10.", "r²SCAN+rVV10": 25.5, "r²SCAN": 26.5, "PBEsol": 26.6, "LDA": 25.2, "HSE06": 25.9}], "agreement": {"margin": 0.3, "all methods": {"on_each_member's_sign": {"agree": 3, "disagree": 0}, "on_each_pair's_order": {"agree": 1, "disagree": 0, "too_close_to_tell": 2}}, "r²SCAN against r²SCAN+rVV10": {"on_each_member's_sign": {"agree": 3, "disagree": 0}, "on_each_pair's_order": {"agree": 2, "disagree": 0, "too_close_to_tell": 1}, "mean_difference": 0.867, "mean_absolute_difference_as_percent_of_the_mean_size": 3.4, "mean_absolute_difference_in_changes_between_members_as_percent_of_their_mean_size": 40.0}, "PBEsol against r²SCAN+rVV10": {"on_each_member's_sign": {"agree": 3, "disagree": 0}, "on_each_pair's_order": {"agree": 1, "disagree": 0, "too_close_to_tell": 2}, "mean_difference": 1.27, "mean_absolute_difference_as_percent_of_the_mean_size": 5.0, "mean_absolute_difference_in_changes_between_members_as_percent_of_their_mean_size": 60.0}, "LDA against r²SCAN+rVV10": {"on_each_member's_sign": {"agree": 3, "disagree": 0}, "on_each_pair's_order": {"agree": 2, "disagree": 0, "too_close_to_tell": 1}, "mean_difference": -0.4, "mean_absolute_difference_as_percent_of_the_mean_size": 1.6, "mean_absolute_difference_in_changes_between_members_as_percent_of_their_mean_size": 40.0}, "HSE06 against r²SCAN+rVV10": {"on_each_member's_sign": {"agree": 3, "disagree": 0}, "on_each_pair's_order": {"agree": 2, "disagree": 0, "too_close_to_tell": 1}, "mean_difference": 0.0333, "mean_absolute_difference_as_percent_of_the_mean_size": 0.9, "mean_absolute_difference_in_changes_between_members_as_percent_of_their_mean_size": 120.0}}}, {"quantity": "the polar phase's e33, in C/m²", "methods_and_checks": ["DFT, for one domain at 0 K, from structures that the learned potential PET-MAD proposed. Each functional has its own relaxations. Signs are for an axis along the polarisation, as counted from the fluorite structure. This quantity wasn't checked against measurements in HfO2 or ZrO2."], "members": [{"member": "n = 0 (Zr32O64)", "r²SCAN+rVV10": -1.66, "r²SCAN": -1.48, "PBEsol": -1.56, "LDA": -1.78, "HSE06": -1.41}, {"member": "n = 1 (Zr30AlGdO63)", "r²SCAN+rVV10": -1.68, "r²SCAN": -1.5, "PBEsol": -1.59, "LDA": -1.84, "HSE06": -1.43}, {"member": "n = 2 (Zr28Al2Gd2O62)", "note": "Its own record lists a doubt. Of two searches for the stress-free polar phase, before any neutral vacancy was added, the less distorted cell was kept, which lay 14% of the way to another phase or variant. The other, at 27%, was 7 meV per formula unit lower in r²SCAN+rVV10.", "r²SCAN": -1.9, "PBEsol": -1.96, "LDA": -2.28, "HSE06": -1.87}]}, {"quantity": "the polar phase's d33 with its plane clamped, in pm/V", "methods_and_checks": ["DFT, for one domain at 0 K, from structures that the learned potential PET-MAD proposed. Each functional has its own relaxations. Signs are for an axis along the polarisation, as counted from the fluorite structure. This quantity wasn't checked against measurements in HfO2 or ZrO2."], "members": [{"member": "n = 0 (Zr32O64)", "r²SCAN+rVV10": -4.43, "r²SCAN": -3.9, "PBEsol": -4.29, "LDA": -4.76, "HSE06": -3.56}, {"member": "n = 1 (Zr30AlGdO63)", "r²SCAN+rVV10": -4.56, "r²SCAN": -4.07, "PBEsol": -4.47, "LDA": -4.97, "HSE06": -3.75}, {"member": "n = 2 (Zr28Al2Gd2O62)", "note": "Its own record lists a doubt. Of two searches for the stress-free polar phase, before any neutral vacancy was added, the less distorted cell was kept, which lay 14% of the way to another phase or variant. The other, at 27%, was 7 meV per formula unit lower in r²SCAN+rVV10.", "r²SCAN": -5.71, "PBEsol": -6.2, "LDA": -7.19, "HSE06": -5.45}]}, {"quantity": "the tetragonal phase's mean static permittivity", "methods_and_checks": ["DFT, for one domain at 0 K, from structures that the learned potential PET-MAD proposed. Each functional has its own relaxations. Against measurements, the static permittivity of stress-free cells in r²SCAN+rVV10 had errors of −31 to +145% (8 values) in HfO2 and its alloys and −11 to +27% (6 values) in ZrO2 and its alloys."], "members": [{"member": "n = 0 (Zr32O64)", "r²SCAN+rVV10": 48.7, "r²SCAN": 56.8, "PBEsol": 51.5, "LDA": 40.2, "HSE06": 52.3}, {"member": "n = 1 (Zr30AlGdO63)", "r²SCAN+rVV10": 41.9, "r²SCAN": 49.3, "PBEsol": 44.8, "LDA": 36.4, "HSE06": 47.2}, {"member": "n = 2 (Zr28Al2Gd2O62)", "r²SCAN+rVV10": 32.7, "r²SCAN": 34.3, "PBEsol": 35.2, "LDA": 32.6, "HSE06": 33.5}], "agreement": {"margin": 0.4, "all methods": {"on_each_member's_sign": {"agree": 3, "disagree": 0}, "on_each_pair's_order": {"agree": 3, "disagree": 0}}, "r²SCAN against r²SCAN+rVV10": {"on_each_member's_sign": {"agree": 3, "disagree": 0}, "on_each_pair's_order": {"agree": 3, "disagree": 0}, "mean_difference": 5.7, "mean_absolute_difference_as_percent_of_the_mean_size": 13.9, "mean_absolute_difference_in_changes_between_members_as_percent_of_their_mean_size": 40.6}, "PBEsol against r²SCAN+rVV10": {"on_each_member's_sign": {"agree": 3, "disagree": 0}, "on_each_pair's_order": {"agree": 3, "disagree": 0}, "mean_difference": 2.73, "mean_absolute_difference_as_percent_of_the_mean_size": 6.7, "mean_absolute_difference_in_changes_between_members_as_percent_of_their_mean_size": 2.5}, "LDA against r²SCAN+rVV10": {"on_each_member's_sign": {"agree": 3, "disagree": 0}, "on_each_pair's_order": {"agree": 3, "disagree": 0}, "mean_difference": -4.7, "mean_absolute_difference_as_percent_of_the_mean_size": 11.4, "mean_absolute_difference_in_changes_between_members_as_percent_of_their_mean_size": 52.5}, "HSE06 against r²SCAN+rVV10": {"on_each_member's_sign": {"agree": 3, "disagree": 0}, "on_each_pair's_order": {"agree": 3, "disagree": 0}, "mean_difference": 3.23, "mean_absolute_difference_as_percent_of_the_mean_size": 7.9, "mean_absolute_difference_in_changes_between_members_as_percent_of_their_mean_size": 28.1}}}, {"quantity": "the monoclinic phase's mean static permittivity", "methods_and_checks": ["DFT, for one domain at 0 K, from structures that the learned potential PET-MAD proposed. Each functional has its own relaxations. Against measurements, the static permittivity of stress-free cells in r²SCAN+rVV10 had errors of −31 to +145% (8 values) in HfO2 and its alloys and −11 to +27% (6 values) in ZrO2 and its alloys."], "members": [{"member": "n = 0 (Zr32O64)", "r²SCAN+rVV10": 19.8, "r²SCAN": 20.1, "PBEsol": 20.6, "LDA": 19.5, "HSE06": 19.2}, {"member": "n = 1 (Zr30AlGdO63)", "r²SCAN+rVV10": 19.7, "r²SCAN": 20.1, "PBEsol": 20.8, "LDA": 19.5, "HSE06": 19.4}, {"member": "n = 2 (Zr28Al2Gd2O62)", "r²SCAN+rVV10": 19.7, "r²SCAN": 19.8, "PBEsol": 20.5, "LDA": 19.2, "HSE06": 19.1}], "agreement": {"margin": 0.2, "all methods": {"on_each_member's_sign": {"agree": 3, "disagree": 0}, "on_each_pair's_order": {"agree": 0, "disagree": 0, "too_close_to_tell": 3}}, "r²SCAN against r²SCAN+rVV10": {"on_each_member's_sign": {"agree": 3, "disagree": 0}, "on_each_pair's_order": {"agree": 0, "disagree": 0, "too_close_to_tell": 3}, "mean_difference": 0.267, "mean_absolute_difference_as_percent_of_the_mean_size": 1.4, "mean_absolute_difference_in_changes_between_members_as_percent_of_their_mean_size": null}, "PBEsol against r²SCAN+rVV10": {"on_each_member's_sign": {"agree": 3, "disagree": 0}, "on_each_pair's_order": {"agree": 0, "disagree": 0, "too_close_to_tell": 3}, "mean_difference": 0.9, "mean_absolute_difference_as_percent_of_the_mean_size": 4.6, "mean_absolute_difference_in_changes_between_members_as_percent_of_their_mean_size": null}, "LDA against r²SCAN+rVV10": {"on_each_member's_sign": {"agree": 3, "disagree": 0}, "on_each_pair's_order": {"agree": 0, "disagree": 0, "too_close_to_tell": 3}, "mean_difference": -0.333, "mean_absolute_difference_as_percent_of_the_mean_size": 1.7, "mean_absolute_difference_in_changes_between_members_as_percent_of_their_mean_size": null}, "HSE06 against r²SCAN+rVV10": {"on_each_member's_sign": {"agree": 3, "disagree": 0}, "on_each_pair's_order": {"agree": 0, "disagree": 0, "too_close_to_tell": 3}, "mean_difference": -0.5, "mean_absolute_difference_as_percent_of_the_mean_size": 2.5, "mean_absolute_difference_in_changes_between_members_as_percent_of_their_mean_size": null}}}]}